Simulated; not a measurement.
{"property": "capture of carriers at a defect's level", "host": "α-quartz SiO₂", "formula": "SiO2", "space_group": "P3_221", "defect": "C on a site of O next to an interstitial Li", "symbol": "C_O–Li_i", "level": "(+1/0)", "method": "Every value is calculated by DFT, and not measured, in our plane-wave PAW DFT code. Each is under its method's name: the screened hybrid HSE06; DD-r²SCAN, which is r²SCAN with a share of 1/ε∞ = 0.417 of unscreened exact exchange; the middle-range hybrid HISS; or plain r²SCAN, whose gap is too narrow. The cell has 144 sites, on r²SCAN's lattice, with one mean-value k-point and smooth cutoffs centred on 510 eV (HSE06 and HISS) and 540 eV (DD-r²SCAN and r²SCAN). Each charge's start came from a search of many sites, shapes and spins in r²SCAN and HSE06, on an earlier build. HSE06 relaxed those starts. To find two states that a downhill path joins, one charge's structure is then given the other charge and relaxed. Each method relaxed both states at those spins, and followed each along the line through the minima, with closed shells kept unpolarised. Lower electronic states were searched for at both minima's structures, and not at the other points. The points take a looser SCF tolerance than the default, which moved a test's energy by under 0.2 meV. Where the carrier leaves its orbital on the defect, the difference of the two curves is extended as a straight line. Levels have Kumagai and Oba's correction (Phys. Rev. B 89, 195205), and count from that method's own band edges. The ions beyond the cell are added, as a second vibration that a point charge displaces, to the relaxation energies, Huang–Rhys factors, light, barriers and cross-sections. Cross-sections follow Alkauskas, Yan and Van de Walle (Phys. Rev. B 90, 075202), on each method's anharmonic curves. All take HSE06's electron–phonon coupling with the bands within 26 meV of the edge, uncorrected for the cell's charge, and a point charge's Sommerfeld factor at HSE06's harmonic mean mass. That analysis is by our own code. There is no spin–orbit coupling, dispersion term, vibrational entropy or narrowing of the gap by vibrations.", "lab_check": {"result": "This kind missed most of the marks that were set before it was compared with measurements. Only its levels passed. The figures are HSE06's, mostly for Si, Ge and GaN, and no gate oxide or silicon nitride was checked.", "levels": "Passed in HSE06 and DD-r²SCAN, and missed in the other two. 55 of 57 were found, and missed by 0.13 eV on average (10% of the gap), and by up to 0.67. DD-r²SCAN's missed by 0.13, HISS's by 0.18 and r²SCAN's by 0.28. Differences within a host missed by 0.14 eV, which is 90% of their mean size, though those over 0.2 eV had the right sign in 93% of pairs. The only three in oxides (Ga₂O₃ and ZnO) were all about 0.4 eV too shallow (34 to 71% of their depth). HSE06's gaps of GaN and AlN are 8% too narrow, and the other hybrids' 5 to 16% too wide. Oxides' gaps may be further off.", "relaxation_energies": "Missed. 20 were too large by 0.17 eV on average (53% of the measured mean), as an offset and not a factor, and the other hybrids' were larger still. In GaN about 0.07 eV of that comes from how the measured ones are defined. Changes within a host were good to 28%, and those over 0.1 eV had the right sign in 96% of pairs. Ten phonon energies were 37% too low, largely as they leave out the ions beyond the cell.", "light": "Missed. All 16 energies were too low, by 0.45 eV on average (17%; DD-r²SCAN's missed by 12% and HISS's by 11%) and by up to 1.3 in ZnO, though changes over 0.2 eV within a host all had the right sign. Ten widths in GaN were within 11% on average, but their order was unreliable.", "cross_sections": "Missed badly. 30 of 44 got a value. The 16 that release under three times their relaxation energy were off by a median factor of 10, and by up to 10⁵. The other 14 were off by a median factor of about 6,000, and by up to 10¹⁰ or more, nearly all too low, as were all 7 at attractive centres.", "barriers": "Missed. The cross-sections' own had a value for only 11, which missed by 0.02 eV on average, or as much as their size. Of the 16 classical barriers on the curves, 8 were under 0.1 eV, and the rest were 0.12 to 2.3 eV. So a high barrier or a small cross-section here doesn't show that the real capture is slow."}, "known_error": "A random sample, of 69 levels of 25 defects, was repeated in HSE06 in a cell about twice as large, at one k-point. In gaps over 2 eV the levels moved by 0.3% of the gap on average, the relaxation energies by 1.5% of their mean and the barriers by 5% of theirs. In narrower gaps those were 1.3%, 7% and 27%, the last mostly in a few cases. Cross-sections typically moved under twofold, but at worst by over 10⁵ (in Ge). By the later, fuller set of those repeats, about one in nine distances between the minima, and one in seven Huang–Rhys factors, moved by 10% or more. Searching 26 crossings in all coordinates changed their barriers by about 20% of their mean, and lowered 5 by over 0.1 eV. In a small cell, VASP's HSE06 repeated 172 sums of the two relaxation energies to 0.3% of their mean in the wider gaps, and to 0.5% in the narrower. In one more it ended in another electronic state, and was 55% higher. A barrier that rests on an extended curve is rough. Searching 61 defects again, with three times the random moves, found a lower state at 7 of their 183 stable charges (4%).", "definitions": "Q is the mass-weighted distance along the straight line from the higher charge's minimum (x = 0) to the lower's (x = 1). A charge's relaxation energy is its energy at the other's structure above its own minimum. Its phonon energy is from the cell's curvature along Q about that minimum, and its Huang–Rhys factor counts the phonons in its relaxation. A barrier on the curves is the least classical energy at which the two states meet, with the carrier at its band's edge. Tunnelling or a crossing off the line can make a real activation energy far lower, and a repulsive centre's field adds to it. Marcus's is (released − λ)²/4λ, for the mean relaxation energy λ, where the two are within twofold. A capture is inverted if it releases more than the final charge's relaxation energy. Light's energies are vertical ones, between the level and that band's edge. They're given where they lie in the gap and both charges keep the carrier on the defect, and don't show that it glows. A width is at half height, for a Gaussian. It takes one vibration along the line for all those in the cell, and so is narrower than they would give wherever soft and stiff ones both take part. A cross-section is for direct capture by many phonons alone, into one final structure, and is the coefficient over √(3kT/m), with the density-of-states mass. It leaves out capture through excited or hydrogen-like states, other vibrations, Auger capture and light, so a real one can be far larger. The carrier is taken to be in its band, though many oxides trap holes by themselves. A host's atom between the sites, with an empty site beside it, has sometimes just swung aside by about 1 Å, with its bonds whole. A small v is a vacancy.", "notes_with_values_in_HSE06_unless_they_name_another_method": ["Some of these results are doubtful; see the notes after them."], "band_gap_eV": {"HSE06": 7.82, "DD-r²SCAN": 10.58, "HISS": 8.97, "r²SCAN": 6.61}, "level_above_valence_band_eV": {"HSE06": 1.73, "DD-r²SCAN": 3.6, "HISS": 2.44, "r²SCAN": 0.89}, "distance_between_the_minima_u½Å": {"HSE06": 1.95, "DD-r²SCAN": 1.96, "HISS": 1.95, "r²SCAN": 1.89}, "longest_move_of_an_atom_Å": {"HSE06": 0.21, "DD-r²SCAN": 0.23, "HISS": 0.22, "r²SCAN": 0.2}, "part_of_each_relaxation_energy_from_ions_beyond_the_cell_eV": 0.33, "states": [{"charge": 1, "net_spin_μB": 2, "structure_in_HSE06": "One Si lies between the sites, with 3 O at 1.60 to 1.66 Å and 1 C at 1.85 Å. One Li lies between the sites, with 4 O at 1.91 to 2.08 Å. One C lies 0.43 Å from a 2-fold site of O, with 3 Si at 1.84 to 1.85 Å. A 4-fold site of Si is empty, 1.34 Å from the Si, 2.30 Å from the Li and 3.18 Å from the C.", "relaxation_is_a_rough_one_from_an_extended_curve_in": "r²SCAN", "relaxation_energy_eV": {"HSE06": 1.31, "DD-r²SCAN": 1.52, "HISS": 1.49, "r²SCAN": 1.0}, "phonon_energy_meV": {"HSE06": 46, "DD-r²SCAN": 49, "HISS": 48, "r²SCAN": 42}, "Huang_Rhys_factor": {"HSE06": 24.0, "DD-r²SCAN": 27.0, "HISS": 27.0, "r²SCAN": 18.0}}, {"charge": 0, "net_spin_μB": 1, "structure_in_HSE06": "One Si lies between the sites, with 3 O at 1.60 to 1.66 Å and 1 C at 1.86 Å. One Li lies between the sites, with 4 O at 1.74 to 2.16 Å. One C lies 0.43 Å from a 2-fold site of O, with 3 Si at 1.83 to 1.86 Å. A 4-fold site of Si is empty, 1.32 Å from the Si, 2.17 Å from the Li and 3.18 Å from the C.", "relaxation_energy_eV": {"HSE06": 1.5, "DD-r²SCAN": 1.6, "HISS": 1.58, "r²SCAN": 1.35}, "phonon_energy_meV": {"HSE06": 53, "DD-r²SCAN": 56, "HISS": 55, "r²SCAN": 51}, "Huang_Rhys_factor": {"HSE06": 25.0, "DD-r²SCAN": 25.0, "HISS": 25.0, "r²SCAN": 23.0}}], "electron_capture": {"reaction": "C_O–Li_i(+1) + e⁻ → C_O–Li_i(0)", "centre": "attractive", "energy_released_eV": {"HSE06": 6.09, "DD-r²SCAN": 6.98, "HISS": 6.54, "r²SCAN": 5.72}, "barrier_rests_on_an_extended_curve_in": "HSE06, DD-r²SCAN, HISS and r²SCAN", "barrier_on_the_curves_eV": {"HSE06": "over 2.5", "DD-r²SCAN": "over 2.5", "HISS": "over 2.5", "r²SCAN": "over 2.5"}, "Marcus's_barrier_eV": {"HSE06": "over 2.5", "DD-r²SCAN": "over 2.5", "HISS": "over 2.5", "r²SCAN": "over 2.5"}, "emitted_light_eV": {"HSE06": 4.6, "DD-r²SCAN": 5.38, "HISS": 4.96, "r²SCAN": 4.37}, "its_width_at_0_K_eV": {"HSE06": 0.74, "DD-r²SCAN": 0.76, "HISS": 0.76, "r²SCAN": 0.7}, "absorbed_light_that_frees_the_carrier_eV": {"HSE06": 7.4, "DD-r²SCAN": 8.5, "HISS": 8.02}, "doubts_on_the_cross_section": "In HSE06 the capture releases over three times its relaxation energy, where one vibration gives far too little, and other routes usually take over. An attractive centre often captures much faster through its hydrogen-like states.", "direct_multiphonon_cross_section_at_300_K_cm²": {"HSE06": "under 1e-24", "DD-r²SCAN": "under 1e-24", "HISS": "under 1e-24", "r²SCAN": "under 1e-24"}, "in_HSE06": {"coupling_eV_per_u½Å": 0.016, "coupling_taken_at": "C_O–Li_i(0)", "Sommerfeld_factor_at_300_K": 25.0}}, "hole_capture": {"reaction": "C_O–Li_i(0) + h⁺ → C_O–Li_i(+1)", "centre": "neutral", "energy_released_eV": {"HSE06": 1.73, "DD-r²SCAN": 3.6, "HISS": 2.44, "r²SCAN": 0.89}, "barrier_rests_on_an_extended_curve_in": "r²SCAN", "barrier_on_the_curves_eV": {"HSE06": 0.05, "r²SCAN": 0.0}, "Marcus's_barrier_eV": {"HSE06": 0.02, "DD-r²SCAN": 0.67, "HISS": 0.13, "r²SCAN": 0.02}, "emitted_light_eV": {"HSE06": 0.43, "DD-r²SCAN": 2.08, "HISS": 0.95}, "its_width_at_0_K_eV": {"DD-r²SCAN": 0.75, "HISS": 0.74}, "absorbed_light_that_frees_the_carrier_eV": {"HSE06": 3.23, "DD-r²SCAN": 5.2, "HISS": 4.02, "r²SCAN": 2.23}, "doubts_on_the_cross_section": "With the coupling at C_O–Li_i(0) instead, HSE06 gives 3.7e-16 cm².", "direct_multiphonon_cross_section_at_300_K_cm²": {"HSE06": 3.8e-15, "DD-r²SCAN": 1.5e-20, "HISS": 3.2e-16, "r²SCAN": 8.7e-15}, "its_range_among_the_hybrids_in_decades": 5.4, "in_HSE06": {"coupling_eV_per_u½Å": 0.024, "coupling_taken_at": "C_O–Li_i(+1)", "Sommerfeld_factor_at_300_K": 1.0, "coefficient_at_300_K_cm³_per_s": 2.1e-08, "cross_section_cm²": {"150 K": 4.9e-15, "450 K": 3.4e-15}, "its_activation_energy_near_300_K_eV": -0.01}}, "agreement_between_methods": {"the_level_lies": {"in the gap's lower half": "HSE06, DD-r²SCAN, HISS and r²SCAN"}, "the_lower_barrier_on_the_curves_is": {"the hole's": "HSE06, DD-r²SCAN, HISS and r²SCAN"}, "the_electron's_capture_is": {"inverted": "HSE06, DD-r²SCAN, HISS and r²SCAN"}, "the_hole's_capture_is": {"inverted": "HSE06, DD-r²SCAN and HISS", "not inverted": "r²SCAN"}, "range_of_λ_among_the_hybrids_as_percent_of_its_mean": 11}, "atoms_in_HSE06": {"orbital_that_takes_the_carrier": "By Löwdin's projections at x = 0.5 and one k-point, which can make like atoms differ, it has 82% on O4 (mostly p) and 6% on O8 (mostly p), and 1% on the half of the atoms that is furthest from the defect.", "bonds_and_near_distances_that_change_most_Å_from_+1_to_0": ["O4–Li1 1.910 → 1.739", "O5–Li1 2.028 → 2.159", "Si4–O4 1.673 → 1.550", "O6–Li1 2.079 → 2.137", "Si4–O9 1.587 → 1.637", "Si4–O7 1.600 → 1.647"], "columns": "atom | place at x = 0, in Å from the defect's middle | move to x = 1, in Å | moments at x = 0 and 1, in μB | Bader charges likewise", "nearest_atoms": ["Si1 | -0.70 -0.08 0.08 | 0.00 0.02 -0.01 | 0.07 0.07 | 3.24 3.25", "Li1 | 2.34 0.52 -0.60 | -0.12 -0.01 -0.18 | 0.01 0.00 | 0.91 0.90", "C1 | -1.68 -1.01 1.34 | 0.01 0.00 0.00 | 0.65 0.65 | -2.21 -2.22", "O1 | -0.92 1.52 0.04 | -0.10 -0.01 0.06 | 0.03 0.01 | -1.67 -1.67", "O2 | -0.99 -0.64 -1.39 | -0.07 -0.03 0.03 | 0.02 0.02 | -1.67 -1.67", "O3 | 0.91 -0.29 0.44 | -0.01 0.01 0.03 | 0.01 0.00 | -1.69 -1.69", "Si2 | -0.85 -1.73 2.81 | 0.00 0.00 0.00 | 0.07 0.07 | 3.26 3.25", "Si3 | -3.42 -1.41 0.91 | 0.01 0.00 -0.01 | 0.07 0.07 | 3.26 3.26", "O4 | 1.29 1.16 -2.06 | -0.14 -0.03 0.06 | 0.85 0.00 | -0.90 -1.64", "O5 | 3.96 1.65 -0.15 | -0.01 -0.01 0.00 | 0.00 0.00 | -1.69 -1.69", "O6 | 3.95 -0.50 -1.43 | 0.02 -0.03 0.00 | 0.00 0.00 | -1.68 -1.69", "Si4 | 1.54 2.69 -2.69 | -0.04 -0.18 0.07 | 0.04 0.00 | 3.33 3.32", "O7 | 1.54 3.70 -1.44 | -0.02 0.01 -0.04 | 0.01 0.00 | -1.67 -1.68", "O8 | 2.99 2.46 -3.31 | 0.02 0.04 0.05 | 0.05 0.00 | -1.65 -1.69", "O9 | 0.45 3.09 -3.77 | 0.06 -0.04 -0.03 | 0.00 0.00 | -1.67 -1.68"]}, "curves_in_HSE06": {"columns": "x | Q in u½Å | the cell's energy in eV above its own minimum, of C_O–Li_i(+1) | of C_O–Li_i(0). Brackets mark a point that the curve leaves out, as one charge's electrons are changing their state there or before it, and a dash one that wasn't obtained.", "points": ["-1.74 | -3.39 | 2.588 | –", "-1.25 | -2.44 | 1.386 | –", "-0.80 | -1.56 | 0.588 | (3.129)", "-0.38 | -0.73 | 0.134 | 2.114", "0.00 | 0.00 | 0.000 | 1.163", "0.25 | 0.49 | 0.061 | 0.671", "0.50 | 0.98 | 0.247 | 0.305", "0.75 | 1.46 | 0.556 | 0.078", "1.00 | 1.95 | 0.973 | 0.000", "1.34 | 2.61 | 1.640 | 0.149", "1.67 | 3.26 | (2.381) | 0.609", "2.01 | 3.92 | – | 1.407", "2.36 | 4.61 | – | 2.605"]}, "host_crystal": {"primitive_cell_Å": ["4.9192 0.0000 0.0000", "-2.4596 4.2602 0.0000", "0.0000 0.0000 5.4160"], "supercell_matrix": [[-2, 1, 0], [-2, -3, 0], [2, 1, 2]], "nearest_image_Å": 13, "means_over_directions_in_r²SCAN": {"optical_permittivity": 2.4, "static_permittivity": 4.5, "mean_longitudinal_optical_phonon_meV": 124}, "masses_of_one_band_and_valley_in_HSE06": {"electron": {"density_of_states": 0.49, "harmonic_mean": 0.49}, "hole": {"density_of_states": 4.2, "harmonic_mean": 3.0}}}, "notes_on_the_results": {"notes_with_values_in_HSE06_unless_they_name_another_method": ["This C_O–Li_i(+1) lies 1.48 eV above the lowest that was found at that charge, and so is metastable. The level between the two charges' lowest states is at 3.21 eV from the valence band's edge.", "At the other charge's structure C_O–Li_i(+1) has a lower electronic state than the one whose values are given: by 0.14 eV in HSE06 (net spin 1.1 μB).", "In the search for starts this pair at +1 lay above its separated parts at every Fermi level, so there it isn't bound, and would last only while they can't move.", "A level that involves a strongly relaxed state can depend on the cell. "]}, "run_times": ["HSE06 relaxation and search for lower electronic states in our DFT code, 4 runs (145 atoms): 19 to 33 s each on one H100.", "HSE06 in our DFT code: both charges' relaxations, the points of both curves, and the searches for lower electronic states (145 atoms): 196 s on one H100.", "HSE06 relaxation of the perfect supercell, and band edges in the primitive cell, in our DFT code (144 atoms): 15 s on one H200.", "HSE06 electron–phonon couplings with the band edges in our DFT code (145 atoms): 156 s on one H100.", "DD-r²SCAN in our DFT code: both charges' relaxations, the points of both curves, and the searches for lower electronic states (145 atoms): 257 s on one H100.", "DD-r²SCAN relaxation of the perfect supercell, and band edges in the primitive cell, in our DFT code (144 atoms): 14 s on one H200.", "HISS in our DFT code: both charges' relaxations, the points of both curves, and the searches for lower electronic states (145 atoms): 279 s on one H100.", "HISS relaxation of the perfect supercell, and band edges in the primitive cell, in our DFT code (144 atoms): 24 s on one H200.", "r²SCAN in our DFT code: both charges' relaxations, the points of both curves, and the searches for lower electronic states (145 atoms): 884 s on 32 vCPUs (AMD EPYC 9755).", "r²SCAN relaxation of the perfect supercell, and band edges in the primitive cell, in our DFT code (144 atoms): 10 s on 32 vCPUs (AMD EPYC)."]}